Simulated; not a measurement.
{"formula": "Mn2Au3Al3", "space_group": "P6_3/mcm", "property": "orbital make-up of the electronic states", "method": {"name": "r²SCAN, with Löwdin's projections of the states", "program": "our DFT code", "known_error": "In our tests on 61 crystals, our DFT code and VASP agreed within 0.05 eV on a centre and 1 point on a share nine times in ten, but another choice of orbitals often changes a share by 10 to 60% of itself, and typically moves a centre by 0.1 eV, or by 0.3 for an early metal's d and 0.7 for a metal's p."}, "notes": ["Our DFT code projects the states on free atoms' orbitals, made orthogonal by Löwdin's method, and our own script averages over energy, so counts and shares are approximate.", "A shell's centre is the mean energy of the middle 80% of its filled states, over all its element's atoms, and its marks are the means around their 10% and 90% points. Its count includes its share of the bonds, so a formally empty shell has one too.", "Energies are from the Fermi level, and states are counted down to −12 eV, or −17 for Al 3p. A shell may have gaps between its marks, so its centre is a mean and needn't be a level. Weight in a distant band can pull a mark far out, and the centre too.", "Densities of states are of both spins, and are converged to about 5%, except beside narrow peaks and in dips. Those at the Fermi level are averaged over about 0.1 eV, so beside a steep edge they take in its tail.", "The rest of the states lies in shells that aren't named, such as most elements' outer s, or in no orbital, as between the atoms. Most metals' empty p shells aren't projected on, so their neighbours' counts and shares take in part of that weight.", "These states are calculated without spin–orbit coupling, which would split Au 5d.", "The remaining notes are on the crystal's structure and ground state.", "r²SCAN can give a metal moments that are too large, or that the real one lacks, and can choose the wrong order."], "structure": {"cell": {"a": 7.6, "c": 5.509}, "sites": [["Mn", "4d", "1/3", "2/3", 0], ["Au", "6g", 0.3599, 0, 0.25], ["Al", "6g", 0.707, 0, 0.25]], "relaxed_in": "r²SCAN", "starting_structure": "a calculated one from the Alexandria database"}, "values": {"filled_shells": {"Mn 3d": {"electrons_per_atom": 5.6, "centre_eV": -3.26, "lower_mark_eV": -5.5, "upper_mark_eV": -1.5}, "Au 5d": {"electrons_per_atom": 9.6, "centre_eV": -5.88, "lower_mark_eV": -7.0, "upper_mark_eV": -4.3}, "Al 3p": {"electrons_per_atom": 2.4, "centre_eV": -3.79, "lower_mark_eV": -7.8, "upper_mark_eV": -0.7}}, "states_at_the_fermi_level_per_eV_per_atom": 0.27, "mean_states_per_eV_per_atom_in_ranges_from_the_fermi_level": {"−1.5 to 0 eV": 0.37, "−0.3 to 0 eV": 0.29, "0 to 0.3 eV": 0.33, "0 to 1.5 eV": 0.43}, "shares_at_the_fermi_level_percent": {"Al 3p": 39, "Mn 3d": 26, "Au 5d": 7, "the rest": 28}, "states_at_the_fermi_level_per_eV_per_atom_of_its_element": {"Mn 3d": 0.29, "Au 5d": 0.051, "Al 3p": 0.29}}, "ground_state": {"method": "r²SCAN", "program": "our DFT code", "energy_above_hull_meV_per_atom": 64, "magnetic_order": "ferromagnetic"}, "notes_on_the_results": {"notes": ["Within 1.5 eV of the Fermi level the density of states, per eV and atom and averaged over about 0.1 eV, is highest (0.70) at the upper end of that range. Within 1.5 eV of the Fermi level it is lowest (0.27) at the Fermi level."]}, "run_times": {"this_property": ["Our DFT code, r²SCAN single point with density of states (16 atoms, 252 k-points, 1,200-point k-mesh for the density of states, spin-polarised): 81 s on 16 vCPUs (Intel Xeon)."]}}